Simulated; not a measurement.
{"formula": "La2Rh3CuGe4", "space_group": "P-4m2", "property": "plasma frequency and Fermi velocity", "method": {"name": "r²SCAN", "program": "The DFT code and BoltzTraP2 26.3.1", "known_error": "In our tests on 28 metals, its plasma frequencies missed the measured ones by 13% in the median and were mostly too high, most of all in the magnets Fe and FeSn, at 1.7 and 2.6 times the measured."}, "notes": ["BoltzTraP2 interpolated the bands from 680 irreducible k-points. The sums over the Fermi surface are at 300 K, without spin–orbit coupling. The plasma frequency is Drude's, unscreened. All electrons are taken to have one mean free path λ, which isn't calculated. Correlations that make electrons heavier are left out."], "values": {"plasma_frequency_eV": 4.2, "rms_fermi_velocity_1e5_m_per_s": 4.43, "resistivity_times_mean_free_path_1e-16_ohm_m2": 13.1, "lowest_plasma_frequency_eV": 2.57, "highest_plasma_frequency_eV": 4.81, "resistivity_times_mean_free_path_along_best_axis_1e-16_ohm_m2": 10.0, "resistivity_times_mean_free_path_along_worst_axis_1e-16_ohm_m2": 34.2}, "structure": {"cell": {"a": 4.346, "c": 9.867}, "sites": [["La", "2g", 0, 0.5, 0.2515], ["Rh", "1a", 0, 0, 0], ["Rh", "2g", 0, 0.5, 0.6237], ["Cu", "1b", 0.5, 0.5, 0], ["Ge", "1c", 0.5, 0.5, 0.5], ["Ge", "1d", 0, 0, 0.5], ["Ge", "2g", 0, 0.5, 0.8734]], "relaxed_in": "r²SCAN", "starting_structure": "a calculated one from the Alexandria database"}, "ground_state": {"method": "r²SCAN", "program": "dft", "energy_above_hull_meV_per_atom": 63, "magnetic_order": "none"}, "notes_on_the_results": {"notes": ["The plasma frequency is 4.81 eV in the ab plane and 2.57 along c, with a root mean square of 4.20. On their own k-mesh, these sums have 0.64 states per eV and atom at the Fermi level.", "The resistivity times λ is 10.0 × 10⁻¹⁶ Ω m² in the ab plane and 34.2 along c, with a harmonic mean of 13.1."]}, "run_times": {"this_property": ["r²SCAN single point with band energies (10 atoms, 256 k-points, bands at 50 k-points): 30 s on 4 vCPUs (Intel Xeon).", "r²SCAN single point with band energies, 6 runs (10 atoms, 256 k-points): from 12 s (bands at 126 k-points) to 35 s (bands at 320 k-points) on 16 vCPUs (AMD EPYC), summing to 2.4 min.", "BoltzTraP2, band interpolation and Boltzmann transport, 4 runs (10 atoms, 8 bands): from 4 s (50 irreducible k-points) to 6 s (680 irreducible k-points) on 4 vCPUs (Intel Xeon), summing to 18 s.", "Together these used 42 vCPU-minutes."]}}